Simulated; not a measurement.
{"formula": "Sc5PtAg4", "space_group": "P4/mmm", "property": "relaxed structure and formation energy", "method": {"name": "r²SCAN", "program": "dft", "known_error": "On alloys and other crystals with few anions or none in our tests, it missed measured formation enthalpies by 0.05 eV per atom and volumes by 1.5% on average. Its competing phases and elements may have used any of our builds. Put on one zero, their energies agreed within 0.13 meV per atom in nine of ten, but about one magnetic run in fifty ended in another state."}, "notes": ["A learned potential took the relaxation's first steps, and DFT finished it. No distortion of lower symmetry was looked for, except any that an order of spins or orbitals brings, so the crystal may be unstable against one.", "The values with spin–orbit coupling rest on a further run, with no atom moved. All the others leave it out.", "The hull is built from a list of measured and predicted phases of these elements, in the same method. Most of those were relaxed by a learned potential and then loosely by DFT, which in a few left the potential's cell as it was.", "In our tests the cohesive energies of 22 transition metals missed by 0.4 eV per atom on average, and a compound carries its elements' errors in proportion.", "The states at the Fermi level are averaged over about 0.1 eV.", "A label such as Sc1 counts that element's sites, in the structure's order.", "The formation energy is relative to hcp Sc (ferromagnetic in r²SCAN, unlike the real metal; the moments lower that metal by about 40 meV per Sc atom), fcc Pt and fcc Ag.", "Our list of phases has no other structure of this formula, so none was compared."], "values": {"formation_energy_eV_per_atom": -0.482, "energy_above_hull_meV_per_atom": 27, "cohesive_energy_eV_per_atom": 4.21, "band_gap_eV": 0.0, "states_at_fermi_level_per_eV_per_atom": 0.65, "unenhanced_sommerfeld_coefficient_mJ_per_K2_per_mol_of_atoms": 1.53, "density_g_per_cm3": 7.27, "volume_Å3_per_atom": 19.44, "magnetic_order": "none", "formation_energy_with_spin_orbit_eV_per_atom": -0.48, "band_gap_with_spin_orbit_eV": 0.0, "states_at_fermi_level_with_spin_orbit_per_eV_per_atom": 0.64, "dimensions_of_bonding": 3, "is_polar": false, "nearest_neighbours_Å": {"Sc–Pt": 2.85, "Sc–Ag": 2.94}, "neighbours": {"Sc1": "8 Ag at 2.94 Å and 6 Sc (4 at 3.38 and 2 at 3.46 Å)", "Sc2": "8 Ag (4 at 2.95 and 4 at 2.96 Å) and 6 Sc (4 at 3.38, 1 at 3.46 and 1 at 3.49 Å)", "Sc3": "4 Pt at 2.85 Å, 4 Ag at 2.97 Å and 6 Sc (1 at 3.12, 4 at 3.38 and 1 at 3.49 Å)", "Pt": "8 Sc at 2.85 Å and 2 Ag at 3.32 Å", "Ag1": "8 Sc (4 at 2.94 and 4 at 2.96 Å) and 6 Ag (4 at 3.38, 1 at 3.44 and 1 at 3.47 Å)", "Ag2": "8 Sc (4 at 2.95 and 4 at 2.97 Å), 1 Pt at 3.32 Å and 5 Ag (4 at 3.38 and 1 at 3.47 Å)"}, "shortest_distances_of_other_pairs_Å": {"Pt–Pt": 3.38}, "lowest_mixture_of_other_formulas": [{"formula": "ScAg", "space_group": "Pm-3m", "share_of_atoms": 0.4, "formation_energy_eV_per_atom": -0.266, "structure_is_from": "the Materials Project"}, {"formula": "ScAg2", "space_group": "I4/mmm", "share_of_atoms": 0.3, "formation_energy_eV_per_atom": -0.292, "structure_is_from": "the Materials Project"}, {"formula": "Sc2Pt", "space_group": "Pnma", "share_of_atoms": 0.3, "formation_energy_eV_per_atom": -1.047, "structure_is_from": "the Materials Project"}], "energy_above_that_mixture_meV_per_atom": 27}, "structure": {"cell": {"a": 3.381, "c": 17.013}, "sites": [["Sc", "1a", 0, 0, 0], ["Sc", "2g", 0, 0, 0.2034], ["Sc", "2g", 0, 0, 0.4083], ["Pt", "1d", 0.5, 0.5, 0.5], ["Ag", "2h", 0.5, 0.5, 0.101], ["Ag", "2h", 0.5, 0.5, 0.3046]], "relaxed_in": "r²SCAN", "before_relaxation": {"source": "a calculated one from the Alexandria database", "space_group": "P4/mmm", "cell": {"a": 3.399, "c": 17.098}, "sites": [["Sc", "1a", 0, 0, 0], ["Sc", "2g", 0, 0, 0.2041], ["Sc", "2g", 0, 0, 0.4081], ["Pt", "1d", 0.5, 0.5, 0.5], ["Ag", "2h", 0.5, 0.5, 0.1015], ["Ag", "2h", 0.5, 0.5, 0.3045]]}}, "notes_on_the_results": {"notes": ["No lower state came from starting with parallel or opposed spins."]}, "run_times": {"relaxation_and_ground_state": ["The learned potential PET-MAD, first guess at the structure, which DFT may not use (10 atoms): 12 s on 4 vCPUs (AMD EPYC).", "r²SCAN single point, 13 runs: from 10 s (10 atoms, 162 k-points, light settings) to 30 s (20 atoms, 81 k-points, spin-polarised, light settings) on 4 vCPUs (AMD EPYC), summing to 4.2 min.", "r²SCAN single point (20 atoms, 98 k-points, spin-polarised, light settings): 14 s on 16 vCPUs (AMD EPYC).", "r²SCAN relaxation (10 atoms, 256 k-points, 5 steps): 13 s on 16 vCPUs (AMD EPYC).", "r²SCAN single point with band energies (10 atoms, 256 k-points, bands at 141 k-points): 11 s on 16 vCPUs (AMD EPYC).", "r²SCAN single point with density of states (10 atoms, 98 k-points, 784-point k-mesh for the density of states): 22 s on 4 vCPUs (AMD EPYC).", "r²SCAN+SOC single point with density of states (10 atoms, 98 k-points, 784-point k-mesh for the density of states): 19 s on 16 vCPUs (AMD EPYC).", "Together these used 34 vCPU-minutes."]}}